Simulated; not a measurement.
{"formula": "TaO2", "space_group": "I4_1/a", "property": "orbital make-up of the electronic states", "method": {"name": "r²SCAN, with Löwdin's projections of the states", "program": "our DFT code", "known_error": "In our tests on 61 crystals, our DFT code and VASP agreed within 0.05 eV on a centre and 1 point on a share nine times in ten, but another choice of orbitals often changes a share by 10 to 60% of itself, and typically moves a centre by 0.1 eV, or by 0.3 for an early metal's d and 0.7 for a metal's p."}, "notes": ["Our DFT code projects the states on free atoms' orbitals, made orthogonal by Löwdin's method, and our own script averages over energy, so counts and shares are approximate.", "A shell's centre is the mean energy of the middle 80% of its filled states, over all its element's atoms, and its marks are the means around their 10% and 90% points. Its count includes its share of the bonds, so a formally empty shell has one too.", "What a shell has below the lowest energy that is counted, as in the 2s bands of N, O and F, is left out, so its count can be short.", "Energies are from the valence-band top, and states are counted down to −12 eV. A shell may have gaps between its marks, so its centre is a mean and needn't be a level. Weight in a distant band can pull a mark far out, and the centre too.", "The shares of the highest filled and the lowest empty state are means over any states that are degenerate with them. Those within 0.3 eV can differ, since a flatter band nearby can outweigh that state.", "The rest of the states lies in shells that aren't named, such as most elements' outer s, or in no orbital, as between the atoms. Most metals' empty p shells aren't projected on, so their neighbours' counts and shares take in part of that weight.", "These states are calculated without spin–orbit coupling, which would split Ta 5d."], "structure": {"origin_choice": 2, "cell": {"a": 13.748, "c": 5.946}, "sites": [["Ta", "16f", 0.1152, 0.1244, 0.4745], ["Ta", "16f", 0.1252, 0.3834, 0.2236], ["O", "16f", 0.0121, 0.3742, 0.9901], ["O", "16f", 0.0263, 0.3756, 0.503], ["O", "16f", 0.1249, 0.0246, 0.7488], ["O", "16f", 0.125, 0.012, 0.2574]], "relaxed_in": "r²SCAN", "starting_structure": "a calculated one from the Open Quantum Materials Database"}, "values": {"filled_shells": {"Ta 5d": {"electrons_per_atom": 2.7, "centre_eV": -4.87, "lower_mark_eV": -8.1, "upper_mark_eV": -0.2}, "O 2p": {"electrons_per_atom": 4.9, "centre_eV": -5.71, "lower_mark_eV": -7.9, "upper_mark_eV": -3.9}}, "shares_within_0.3_eV_of_the_valence_band_top_percent": {"Ta 5d": 83, "O 2p": 14, "the rest": 3}, "shares_within_0.3_eV_of_the_conduction_band_bottom_percent": {"Ta 5d": 85, "O 2p": 12, "the rest": 3}, "shares_of_the_highest_filled_state_percent": {"Ta 5d": 87, "O 2p": 9, "the rest": 4}, "shares_of_the_lowest_empty_state_percent": {"Ta 5d": 87, "O 2p": 10, "the rest": 3}}, "ground_state": {"method": "r²SCAN", "program": "our DFT code", "energy_above_hull_meV_per_atom": 44, "magnetic_order": "none"}, "notes_on_the_results": {"notes": ["The remaining notes are on the crystal's structure and ground state.", "At its size, the gap in r²SCAN is typically 20 to 40% too narrow, by our tests, and can be under half the real one."]}, "run_times": {"this_property": ["Our DFT code, r²SCAN single point with density of states (48 atoms, 6×6×6 k-mesh, 10×10×10 k-mesh for the density of states): 3.3 min on 16 vCPUs (AMD EPYC)."]}}